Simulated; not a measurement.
{"formula": "MgNi5Sb", "space_group": "P4/mmm", "property": "plasma frequency and Fermi velocity", "method": {"name": "r²SCAN", "program": "The DFT code and BoltzTraP2 26.3.1", "known_error": "In our tests on 28 metals, its plasma frequencies missed the measured ones by 13% in the median and were mostly too high, most of all in the magnets Fe and FeSn, at 1.7 and 2.6 times the measured."}, "notes": ["BoltzTraP2 interpolated the bands from 1755 irreducible k-points. The sums over the Fermi surface are at 300 K, without spin–orbit coupling. The plasma frequency is Drude's, unscreened. All electrons are taken to have one mean free path λ, which isn't calculated. Correlations that make electrons heavier are left out.", "These are the figures of the magnetic order that is given, and can change much with that order."], "caution": "The crystal's structure or ground state is in some doubt; see the notes after the results.", "values": {"plasma_frequency_eV": 3.28, "rms_fermi_velocity_1e5_m_per_s": 2.86, "resistivity_times_mean_free_path_1e-16_ohm_m2": 17.5, "lowest_plasma_frequency_eV": 3.15, "highest_plasma_frequency_eV": 3.52, "resistivity_times_mean_free_path_along_best_axis_1e-16_ohm_m2": 16.5, "resistivity_times_mean_free_path_along_worst_axis_1e-16_ohm_m2": 19.8}, "structure": {"cell": {"a": 3.622, "c": 7.115}, "sites": [["Mg", "1a", 0, 0, 0], ["Ni", "1c", 0.5, 0.5, 0], ["Ni", "4i", 0, 0.5, 0.2509], ["Sb", "1d", 0.5, 0.5, 0.5]], "relaxed_in": "r²SCAN", "starting_structure": "a calculated one from the Open Quantum Materials Database"}, "ground_state": {"method": "r²SCAN", "program": "dft", "energy_above_hull_meV_per_atom": 163, "magnetic_order": "antiferromagnetic", "kind_of_order_is_decided_in_this_method": false}, "notes_on_the_results": {"notes": ["The plasma frequency is 3.15 eV in the ab plane and 3.52 along c, with a root mean square of 3.28. On their own k-mesh, these sums have 0.67 states per eV and atom at the Fermi level.", "The resistivity times λ is 16.5 × 10⁻¹⁶ Ω m² in the ab plane and 19.8 along c, with a harmonic mean of 17.5.", "The remaining notes are on the crystal's structure and ground state.", "The magnetic order is undecided, since the lowest states are too close to rank with confidence. DFT often gives a metal weak moments that the real one lacks, so this one's may not be real."]}, "run_times": {"this_property": ["r²SCAN single point with band energies, 14 runs (14 atoms, 484 k-points, spin-polarised): from 20 s (bands at 351 k-points) to 2.0 min (bands at 320 k-points) on 16 vCPUs, summing to 9.5 min.", "BoltzTraP2, band interpolation and Boltzmann transport, 5 runs (14 atoms, 24 bands): from 5 s (56 irreducible k-points) to 30 s (1,755 irreducible k-points) on 4 vCPUs (Intel Xeon), summing to 60 s.", "Together these used 2.6 vCPU-hours."]}}